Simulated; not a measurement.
{"formula": "La4Ti5Si4O22", "space_group": "C2/m", "property": "surface energy and band edges", "of": {"face": "(0 0 1)", "terminations": ["2 O, with 2 La at 0.75 Å beneath it as cut", "2 O, with 2 O at 1.18 Å and 4 Ti at 1.44 Å beneath it as cut"]}, "method": {"name": "r²SCAN+U (U = 1.4 eV on Ti) on a slab", "program": "dft"}, "notes": ["The cut breaks 15.4 La–O (2.46 to 2.67 Å) and 5.1 Ti–O (2.06 to 2.07 Å) bonds per nm², for the two new faces together.", "The slab's two sides differ, so its energy and stress are their means, and any pair of numbers is in the order of the terminations.", "With a U, the d or f electrons at a face may have several states, and no other was sought.", "The slab is bare and stoichiometric. A learned potential (PET-OMat) chose its cut.", "The remaining notes are on the crystal's structure and ground state.", "r²SCAN+U can choose the wrong magnetic order, or give one to a crystal that really has none.", "A U can give moments to a compound with one d electron that really has none, as it does the metal SrVO₃, and VO₂, whose ions really pair."], "caution": "Some of these results are doubtful; see the notes after them.", "values": {"mean_surface_energy_J_per_m2": null, "ionisation_energy_eV": null, "electron_affinity_eV": null}, "structure": {"cell": {"a": 13.616, "b": 5.727, "c": 11.164, "beta": 100.71}, "sites": [["La", "4i", 0.1432, 0, 0.2585], ["La", "4i", 0.4298, 0, 0.2544], ["Ti", "2a", 0, 0, 0], ["Ti", "2b", 0, 0.5, 0], ["Ti", "2c", 0, 0, 0.5], ["Ti", "4e", 0.25, 0.25, 0], ["Si", "4i", 0.2038, 0, 0.7294], ["Si", "4i", 0.3608, 0, 0.544], ["O", "4i", 0.0901, 0, 0.6584], ["O", "4i", 0.1498, 0, 0.0214], ["O", "4i", 0.2806, 0, 0.6356], ["O", "4i", 0.3116, 0, 0.4031], ["O", "4i", 0.3592, 0, 0.0262], ["O", "8j", 0.0218, 0.2563, 0.1311], ["O", "8j", 0.0709, 0.2683, 0.4131], ["O", "8j", 0.2245, 0.2347, 0.8117]], "relaxed_in": "r²SCAN+U (U = 1.4 eV on Ti)", "starting_structure": "a calculated one from the Materials Project", "slab": {"atoms": 70, "thickness_A": 21.9, "surface_cell": {"a": 5.73, "b": 7.39, "gamma": 67.2}}}, "ground_state": {"method": "r²SCAN+U", "program": "dft", "energy_above_hull_meV_per_atom": 0, "magnetic_order": "ferrimagnetic", "kind_of_order_is_decided_in_this_method": false}, "notes_on_the_results": {"notes": ["Those differ slightly, which adds to the error of any difference between the runs, and can by itself fail a check.", "As cut, the slab seems to have an electric field inside, from a polar cut or from charge that passes between its sides, and it wasn't relaxed. Another termination of this face needn't have one. Such a field tilts a slab's levels, and makes its energy depend on its thickness. So its figures are unreliable, and none is given as a value.", "The remaining notes are on the crystal's structure and ground state.", "The magnetic order is undecided, since the lowest states are too close to rank with confidence."], "on_the_method": {"known_error": "None applies, since it gives no value."}}, "run_times": {"this_property": ["The learned potential PET-OMat, first guess at the structure, which DFT may not use (35 atoms): 9 s on 4 vCPUs (Intel Xeon).", "The learned potential PET-OMat, screening and relaxations of candidate slabs, 6 runs: from 11 s (at most 96 atoms) to 15 min (at most 200 atoms, 8 faces) on 16 vCPUs, summing to 46 min.", "r²SCAN+U single point, with its SCF unconverged, 2 runs (105 atoms, 15 k-points, spin-polarised, cell with vacuum): 40 to 65 min each on 32 vCPUs (AMD EPYC).", "r²SCAN+U single point, out of memory (105 atoms, 15 k-points, spin-polarised, cell with vacuum): 10 s on 32 vCPUs (AMD EPYC).", "r²SCAN+U single point, 13 runs (spin-polarised): from 41 s (35 atoms, 90 k-points) to 31 min (70 atoms, 80 k-points, cell with vacuum) on 16 vCPUs (AMD EPYC), summing to 1.7 h.", "r²SCAN+U single point (105 atoms, 50 k-points, spin-polarised, cell with vacuum): 18 min on 32 vCPUs (AMD EPYC).", "r²SCAN+U relaxation in a fixed cell, 2 runs (spin-polarised): 4.0 min (35 atoms, 108 k-points, 6 steps) and 67 min (140 atoms, 4 k-points, cell with vacuum, 26 steps) on 16 vCPUs.", "r²SCAN+U relaxation in a fixed cell (210 atoms, 4 k-points, spin-polarised, cell with vacuum, 14 steps): 15 min on 32 vCPUs (AMD EPYC).", "r²SCAN+U single point with band energies (210 atoms, 9 k-points, bands at 14 k-points, spin-polarised, cell with vacuum): 18 min on 32 vCPUs (AMD EPYC).", "r²SCAN+U single point with band energies, 2 runs (35 atoms, bands at 1 k-point, spin-polarised): 18 s (18 k-points) and 33 s (48 k-points) on 16 vCPUs (AMD EPYC).", "HSE06 single point with band energies, 2 runs (35 atoms, 18 k-points, bands at 2 k-points, spin-polarised): 19 to 23 min each on 16 vCPUs (AMD EPYC).", "PBEsol+U single point, 2 runs (35 atoms, 6 k-points, spin-polarised): 18 to 30 s each on 4 vCPUs (AMD EPYC).", "PBEsol+U search for the lowest filling of the orbitals (35 atoms, 6 k-points, spin-polarised, light settings): 3.5 min on 4 vCPUs (AMD EPYC).", "HSE06 single point (140 atoms, 4 k-points, spin-polarised, cell with vacuum): 18 h on 32 vCPUs (Intel Xeon).", "r²SCAN+U single point, 2 runs (105 atoms, spin-polarised, cell with vacuum): 32 min (15 k-points) and 78 min (50 k-points) on 32 vCPUs.", "Together these used 793 vCPU-hours.", "These runs were for 6 cuts of its faces together."]}}